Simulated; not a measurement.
{"formula": "HoIrSi3", "space_group": "I4mm", "property": "plasma frequency and Fermi velocity", "method": {"name": "r²SCAN", "program": "Our DFT code and BoltzTraP2 26.3.1", "known_error": "In our tests on 28 metals, its plasma frequencies missed the measured ones by 13% in the median and were mostly too high, most of all in the magnets Fe and FeSn, at 1.7 and 2.6 times the measured."}, "notes": ["BoltzTraP2 interpolated the bands from 556 irreducible k-points. The sums over the Fermi surface are at 300 K, without spin–orbit coupling. The plasma frequency is Drude's, unscreened. All electrons are taken to have one mean free path λ, which isn't calculated. Correlations that make electrons heavier are left out.", "The remaining notes are on the crystal's structure and ground state.", "Ho is calculated as trivalent, with its 4f electrons held in the core, so their moment and levels are left out. Its PAW file is pslibrary's, regenerated with an added f projector that was set by agreement with VASP.", "The ground state's values with spin–orbit coupling are our DFT code's without it, plus the changes that VASP finds in r²SCAN, since our DFT code can't add it with our PAW files that hold 4f electrons in the core."], "structure": {"cell": {"a": 4.156, "c": 9.771}, "sites": [["Ho", "2a", 0, 0, 0], ["Ir", "2a", 0, 0, 0.3451], ["Si", "2a", 0, 0, 0.5821], ["Si", "4b", 0, 0.5, 0.232]], "relaxed_in": "r²SCAN", "starting_structure": "a calculated one from the Materials Project"}, "values": {"plasma_frequency_eV": 4.2, "rms_fermi_velocity_1e5_m_per_s": 6.84, "resistivity_times_mean_free_path_1e-16_ohm_m2": 20.1, "lowest_plasma_frequency_eV": 4.19, "highest_plasma_frequency_eV": 4.2, "resistivity_times_mean_free_path_along_best_axis_1e-16_ohm_m2": 18.5, "resistivity_times_mean_free_path_along_worst_axis_1e-16_ohm_m2": 21.1}, "ground_state": {"method": "r²SCAN", "program": "our DFT code", "energy_above_hull_meV_per_atom": 15, "magnetic_order_without_4f_moments": "none"}, "notes_on_the_results": {"notes": ["The plasma frequency is 4.20 eV in the ab plane and 4.19 along c, with a root mean square of 4.20. On their own k-mesh, these sums have 0.24 states per eV and atom at the Fermi level.", "The resistivity times λ is 21.1 × 10⁻¹⁶ Ω m² in the ab plane and 18.5 along c, with a harmonic mean of 20.1."]}, "run_times": {"this_property": ["Our DFT code, r²SCAN single point with band energies, 4 runs (5 atoms, 512 k-points): from 16 s (bands at 89 k-points) to 17 s (bands at 320 k-points) on 4 vCPUs (AMD EPYC), summing to 65 s.", "Our DFT code, r²SCAN single point with band energies (5 atoms, 512 k-points, bands at 556 k-points): 12 s on 16 vCPUs (AMD EPYC).", "BoltzTraP2, band interpolation and Boltzmann transport, 3 runs (5 atoms, 4 bands): from 6 s (89 irreducible k-points) to 7 s (556 irreducible k-points) on 4 vCPUs (AMD EPYC), summing to 20 s.", "Together these used 8.9 vCPU-minutes."]}}